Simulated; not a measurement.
{"formula": "Mn3Al4", "space_group": "C2/m", "property": "orbital make-up of the electronic states", "method": {"name": "r²SCAN, with Löwdin's projections of the states", "program": "our DFT code", "known_error": "In our tests on 61 crystals, our DFT code and VASP agreed within 0.05 eV on a centre and 1 point on a share nine times in ten, but another choice of orbitals often changes a share by 10 to 60% of itself, and typically moves a centre by 0.1 eV, or by 0.3 for an early metal's d and 0.7 for a metal's p."}, "notes": ["Our DFT code projects the states on free atoms' orbitals, made orthogonal by Löwdin's method, and our own script averages over energy, so counts and shares are approximate.", "A shell's centre is the mean energy of the middle 80% of its filled states, over all its element's atoms, and its marks are the means around their 10% and 90% points. Its count includes its share of the bonds, so a formally empty shell has one too.", "Energies are from the Fermi level, and states are counted down to −12 eV, or −17 for Al 3p. A shell may have gaps between its marks, so its centre is a mean and needn't be a level. Weight in a distant band can pull a mark far out, and the centre too.", "Densities of states are of both spins, and are converged to about 5%, except beside narrow peaks and in dips. Those at the Fermi level are averaged over about 0.1 eV, so beside a steep edge they take in its tail.", "The rest of the states lies in shells that aren't named, such as most elements' outer s, or in no orbital, as between the atoms. Most metals' empty p shells aren't projected on, so their neighbours' counts and shares take in part of that weight.", "The remaining notes are on the crystal's structure and ground state.", "The crystal's structure is within 0.1 Å of space group Immm.", "r²SCAN can give a metal moments that are too large, or that the real one lacks, and can choose the wrong order.", "r²SCAN's large moments on Mn made several metals' volumes over 5% too large in our tests."], "caution": "The crystal's structure or ground state is in some doubt; see the notes after the results.", "values": {"filled_shells": {"Mn 3d": {"electrons_per_atom": 5.7, "centre_eV": -2.58, "lower_mark_eV": -4.3, "upper_mark_eV": -0.8}, "Al 3p": {"electrons_per_atom": 2.4, "centre_eV": -3.88, "lower_mark_eV": -8.0, "upper_mark_eV": -0.8}}, "states_at_the_fermi_level_per_eV_per_atom": 0.53, "mean_states_per_eV_per_atom_in_ranges_from_the_fermi_level": {"−1.5 to 0 eV": 0.62, "−0.3 to 0 eV": 0.51, "0 to 0.3 eV": 0.52, "0 to 1.5 eV": 0.53}, "shares_at_the_fermi_level_percent": {"Mn 3d": 60, "Al 3p": 26, "the rest": 14}, "states_at_the_fermi_level_per_eV_per_atom_of_its_element": {"Mn 3d": 0.74, "Al 3p": 0.24}}, "structure": {"cell": {"a": 19.5, "b": 2.846, "c": 3.699, "beta": 100.58}, "sites": [["Mn", "2a", 0, 0, 0], ["Mn", "4i", 0.2849, 0, 0.2921], ["Al", "4i", 0.1453, 0, 0.1397], ["Al", "4i", 0.4305, 0, 0.4341]], "relaxed_in": "r²SCAN", "starting_structure": "a calculated one from the Alexandria database"}, "ground_state": {"method": "r²SCAN", "program": "our DFT code", "energy_above_hull_meV_per_atom": 121, "magnetic_order": "antiferromagnetic", "kind_of_order_is_decided_in_this_method": false}, "notes_on_the_results": {"notes": ["Within 1.5 eV of the Fermi level the density of states, per eV and atom and averaged over about 0.1 eV, is highest (0.72) at −0.50 eV. Within 1.5 eV of the Fermi level it is lowest (0.39) at +1.15 eV.", "The remaining notes are on the crystal's structure and ground state.", "The crystal's relaxation began in space group I4/mmm with 7 atoms in the primitive cell, and didn't keep that symmetry.", "The magnetic order is undecided, since the lowest states are too close to rank with confidence."]}, "run_times": {"this_property": ["Our DFT code, r²SCAN single point with density of states (14 atoms, 845 k-points, 4,761-point k-mesh for the density of states, spin-polarised): 2.0 min on 16 vCPUs (AMD EPYC)."]}}